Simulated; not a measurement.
{"case": "Na as an interstitial at the interface of SiO₂ on Si₀.₅Ge₀.₅(001)", "method": "The results below are calculated by density functional theory, and not measured. Each follows the name of its functional. The learned potential PET-MAD relaxed 295 starting structures. From its lowest, the roomiest holes and displacements of the best, r²SCAN in our DFT code (PAW, 500 eV, Gaussian smearing of 0.1 eV) relaxed 40 to 0.02 eV/Å on a shifted 3×3 k-mesh, and gave the listed sites' values on 5×5. The slab has a dipole correction. Its two ends are held, at the distance that PET-MAD's relaxation or else the clean cell gave, unless r²SCAN's stress across it was over 0.3 GPa and so reset that. HSE06, also in our DFT code, ran on the whole cell at r²SCAN's structures. Its value is its difference from r²SCAN on 3×3, added to r²SCAN's. Taking that on 2×2 instead moves the energies and shifts that are given by up to 0.03 eV. For 2 of HSE06's sites our DFT code warned that a state with a gap or unpaired electrons might lie lower, which wasn't pursued. For the lower density, only each region's lowest site, and any undistorted rival of a distorted one, were relaxed again by r²SCAN in a wider cell, with spin where they had it and values on 3×3. The meshes leave a change of under about 0.03 eV between the densities unresolved. A site has spin only where a moment is given. Nothing has spin–orbit coupling.", "check_against_measurements": "This method failed its check against measurements: at Si/SiO₂, r²SCAN missed six segregation energies from silicon's interior by 0.46 eV (root mean square), binding all five donors and acceptors 0.4 to 0.5 eV too weakly, and HSE06 did no better. Four energies that involve the oxide's interior put the dopant 2.5 to 4.6 eV too high there, and five potential steps missed measured changes in the band offset, mostly at unknown densities of dopant, by 1.06 eV, against 0.64 eV for guessing no change. No measurement tested the offsets themselves, which site is lowest, or any interface but SiO₂ on Si and on SiC.", "numerical_checks": "In 13 cases at insulators, r²SCAN single points in VASP came within 0.06 eV of our DFT code's for one segregation energy each and any shift, and a finer k-mesh moved those by up to 0.03 eV. A longer search found one lower site for that energy, of N by 0.18 eV, and a form of Se in Si that only a dense sheet can take.", "limits": "This is one ordered interface at 0 K, with one dopant atom in each cell. It has no steps, dislocations, vacancies, clusters or second phases, which can dominate a real sample, and nothing tests whether so much of the dopant would dissolve.", "interface": "Calculated figures here are r²SCAN's, unless another method is named. The slab has 30 Å of Si₀.₅Ge₀.₅(001), at r²SCAN's lattice constant (a = 5.549 Å), under 16 Å of SiO₂. The Si₀.₅Ge₀.₅ is an ordered stand-in for the random alloy, in which every atom has two Ge and two Si neighbours. Its top plane was made of pure Si, so that no Ge bonds to O. The oxide is one small network of SiO₄ tetrahedra, of about 2.2 g/cm³ on average, which stands in for the glass but repeats with the cell. The middle of its widest cage is about 3.0 Å from the nearest atom. No bond dangles, and hydrogen closes both outer faces. The cell has four Si atoms that bond both to O and to the semiconductor, with which they are counted. They lie in one plane, and each has two O neighbours. Two O atoms each bridge two of them. It is from 144 networks that were annealed by switching bonds under a model of springs. Of the denser ones, the learned potential PET-MAD picked and annealed four of low energy, and r²SCAN's energies chose among those. A real interface has many local structures, and this is only one. It was relaxed in r²SCAN with its top free, and its outer atoms at both ends are held from then on. Two dozen coolings of 3 ps with PET-MAD, which began at 700 to 1900 K, all returned to it.", "definitions": "The segregation energy is that of the cell with Na on the lowest site found at the interface, less that with it on the lowest found in one side's interior, both as an interstitial. It is negative where the dopant prefers the interface, which reaches from about 3.9 Å under the boundary to 3.4 Å over it. The boundary is the height at which Si₀.₅Ge₀.₅, below, meets SiO₂. The energies in sites count from that lowest site at the interface. Every cell is neutral and has one dopant, so in an interior too the dopants form a sheet. Its carriers can pass to the other side, 1 to 2 nm away, so that reference isn't a bulk crystal's at a set Fermi level. The shift, or potential step, is the rise that the dopant gives to the bands of SiO₂ against those of Si₀.₅Ge₀.₅, from the electrostatic potential at each side's deep atoms. Na was also tried in place of Ge, O or Si, with DFT only where the potential put that near the lowest. Sites that replace different atoms are compared at the chemical potentials that the crystals Si, Ge and SiO₂ set, which is the oxygen-poor limit, with silica or germania in the quartz form.", "warnings": ["Some of these results are doubtful; see the notes after them."], "dopant_density_in_1e14_per_cm2": 1.62, "segregation_energy_eV": {"from the interior of Si₀.₅Ge₀.₅": {"r2SCAN": -1.95, "HSE06": -1.88}, "from the interior of SiO₂": {"r2SCAN": null, "HSE06": null}}, "potential_step_eV": {"r2SCAN": -2.08, "HSE06": -2.16}, "lowest_site_at_the_interface": {"relaxed_in": "r2SCAN", "place": "the interface", "sort": "as an interstitial", "height_over_the_boundary_A": 1.6, "neighbours": "5 O at 2.37 to 2.81 Å"}, "partition_energy_eV": {"inside SiO₂ less inside Si₀.₅Ge₀.₅": {"r2SCAN": null, "HSE06": null}}, "at_a_lower_density_in_r2SCAN": {"dopant_density_in_1e14_per_cm2": 0.81, "segregation_energy_eV": {"from the interior of Si₀.₅Ge₀.₅": -2.18, "from the interior of SiO₂": null}, "potential_step_eV": -1.29, "neighbours_at_the_interface": "4 O at 2.41 to 2.71 Å"}, "sites": [{"relaxed_in": "r2SCAN", "place": "the interior of Si₀.₅Ge₀.₅", "sort": "as an interstitial", "height_over_the_boundary_A": -12.9, "neighbours": "6 Ge at 2.55 to 2.86 Å and 4 Si at 2.57 to 2.83 Å", "counts_as_the_interface": false, "energy_eV": {"r2SCAN": 1.95, "HSE06": 1.88}}, {"relaxed_in": "r2SCAN", "place": "the interface", "sort": "as an interstitial", "height_over_the_boundary_A": 1.6, "neighbours": "5 O at 2.37 to 2.81 Å", "counts_as_the_interface": true, "energy_eV": {"r2SCAN": 0.0, "HSE06": 0.0}, "potential_step_eV": {"r2SCAN": -2.08, "HSE06": -2.16}}, {"relaxed_in": "r2SCAN", "place": "the interface", "sort": "as an interstitial", "height_over_the_boundary_A": 1.7, "neighbours": "6 O at 2.30 to 2.77 Å and 4 Si at 2.94 to 3.27 Å", "counts_as_the_interface": true, "energy_eV": {"r2SCAN": 0.1}, "potential_step_eV": {"r2SCAN": -2.31}}, {"relaxed_in": "r2SCAN", "place": "the interface", "sort": "as an interstitial", "height_over_the_boundary_A": 2.2, "neighbours": "4 O at 2.26 to 2.64 Å", "counts_as_the_interface": true, "energy_eV": {"r2SCAN": 0.06, "HSE06": 0.04}, "potential_step_eV": {"r2SCAN": -2.45, "HSE06": -2.64}}, {"relaxed_in": "r2SCAN", "place": "the interior of SiO₂", "sort": "as an interstitial", "height_over_the_boundary_A": 9.3, "neighbours": "5 O at 2.52 to 2.95 Å", "counts_as_the_interface": false, "energy_eV": {"r2SCAN": 1.15}, "raises_the_upper_ends_levels_against_the_lowers_by_eV": {"r2SCAN": -2.49}}, {"relaxed_in": "r2SCAN", "place": "the interior of SiO₂", "sort": "as an interstitial", "height_over_the_boundary_A": 10.5, "neighbours": "5 O at 2.57 to 3.02 Å", "counts_as_the_interface": false, "energy_eV": {"r2SCAN": 1.08}, "raises_the_upper_ends_levels_against_the_lowers_by_eV": {"r2SCAN": -2.37}}], "change_in_an_electrons_potential_energy": {"about": "In r²SCAN, with the dopant on that lowest site: the median over the other atoms in slices of 4 Å, against the deep atoms of Si₀.₅Ge₀.₅.", "height_over_the_boundary_A": [-29, -25, -22, -18, -14, -10, -6, -2, 2, 6, 10, 14], "eV": [0.01, 0.01, 0.0, -0.01, -0.03, -0.1, -0.25, -0.62, -1.77, -2.08, -2.08, -2.08]}, "why_null": ["For r²SCAN's segregation energy from SiO₂, HSE06's segregation energy from SiO₂, r²SCAN's partition energy, HSE06's partition energy and the lower density's energy from SiO₂: inside SiO₂ the dopant trades charge with Si₀.₅Ge₀.₅, so that its energy there is largely that of charging the slab, and depends on its depth."], "structures": {"about": "Cartesian positions in Å, both relaxed in r²SCAN. The doped one has the lowest site at the interface, and began with the dopant in a hole of the clean one. Atoms count from 1.", "cell": [[7.8476, 0.0, 0.0], [0.0, 7.8476, 0.0], [0.0, 0.0, 60.2923]], "boundary_z": 37.01, "held_atoms": [81, 82, 83, 84, 85, 86, 87, 88, 89, 90, 91, 92, 93, 94, 95, 96, 100, 104, 105, 116, 118, 119, 120, 121, 128, 129, 136, 147, 151, 164], "clean": ["Si 3.935 1.485 36.465", "Si 3.934 6.178 36.492", "Si 0.022 1.631 36.516", "Si 7.799 6.354 36.513", "Si 5.907 1.876 35.210", "Ge 5.880 5.977 35.155", "Ge 1.969 1.931 35.192", "Si 1.937 5.871 35.258", "Ge 5.925 3.896 33.881", "Si 5.856 0.029 33.719", "Ge 1.991 7.792 33.775", "Si 1.926 3.933 33.876", "Ge 3.903 3.900 32.489", "Si 3.929 0.024 32.372", "Ge 7.838 7.802 32.385", "Si 0.021 3.930 32.461", "Si 3.930 1.968 31.041", "Ge 3.905 5.878 31.046", "Ge 7.832 1.985 31.045", "Si 0.022 5.831 31.035", "Si 5.863 1.946 29.663", "Ge 5.907 5.883 29.653", "Ge 1.979 1.999 29.646", "Si 1.946 5.841 29.654", "Ge 5.908 3.891 28.256", "Si 5.863 0.013 28.283", "Ge 1.985 7.820 28.283", "Si 1.940 3.941 28.245", "Ge 3.904 3.894 26.869", "Si 3.944 0.013 26.889", "Ge 7.826 7.821 26.893", "Si 0.017 3.939 26.867", "Si 3.944 1.930 25.491", "Ge 3.903 5.905 25.492", "Ge 7.826 1.972 25.492", "Si 0.017 5.866 25.491", "Si 5.866 1.933 24.104", "Ge 5.906 5.907 24.102", "Ge 1.983 1.974 24.104", "Si 1.941 5.864 24.106", "Ge 5.907 3.897 22.720", "Si 5.865 0.016 22.711", "Ge 1.983 7.820 22.713", "Si 1.941 3.939 22.720", "Ge 3.901 3.898 21.332", "Si 3.943 0.016 21.325", "Ge 7.826 7.822 21.326", "Si 0.019 3.939 21.331", "Si 3.942 1.939 19.941", "Ge 3.902 5.902 19.941", "Ge 7.826 1.980 19.941", "Si 0.019 5.861 19.941", "Si 5.865 1.939 18.554", "Ge 5.906 5.903 18.552", "Ge 1.982 1.981 18.552", "Si 1.941 5.862 18.554", "Ge 5.907 3.898 17.164", "Si 5.864 0.017 17.167", "Ge 1.983 7.822 17.166", "Si 1.940 3.941 17.165", "Ge 3.901 3.900 15.779", "Si 3.943 0.017 15.777", "Ge 7.824 7.824 15.780", "Si 0.019 3.941 15.776", "Si 3.941 1.941 14.391", "Ge 3.903 5.904 14.390", "Ge 7.827 1.979 14.390", "Si 0.017 5.865 14.391", "Si 5.864 1.942 13.008", "Ge 5.907 5.904 12.999", "Ge 1.983 1.980 12.999", "Si 1.940 5.866 13.008", "Ge 5.915 3.896 11.613", "Si 5.855 0.023 11.621", "Ge 1.991 7.820 11.613", "Si 1.932 3.947 11.621", "Ge 3.897 3.902 10.248", "Si 3.947 0.019 10.216", "Ge 7.821 7.825 10.248", "Si 0.023 3.943 10.216", "Si 3.924 1.962 8.850", "Ge 3.924 5.886 8.850", "Ge 0.000 1.962 8.850", "Si 0.000 5.886 8.850", "Si 5.886 1.962 7.463", "Ge 5.886 5.886 7.463", "Ge 1.962 1.962 7.463", "Si 1.962 5.886 7.463", "H 5.886 0.808 6.528", "H 5.886 3.116 6.528", "H 5.886 4.697 6.500", "H 5.886 7.075 6.500", "H 1.962 3.151 6.500", "H 1.962 0.773 6.500", "H 1.962 7.040 6.528", "H 1.962 4.732 6.528", "Si 3.317 4.917 39.231", "Si 2.543 6.625 47.849", "Si 4.702 6.402 43.521", "Si 1.276 5.886 52.466", "Si 2.407 2.810 44.075", "Si 6.101 1.882 45.882", "Si 5.127 5.834 49.516", "Si 1.563 0.877 51.573", "Si 4.183 4.765 52.261", "Si 7.362 7.456 44.523", "Si 4.293 2.177 39.441", "Si 2.154 5.763 45.045", "Si 3.389 7.517 41.107", "Si 3.296 1.524 46.653", "Si 0.172 6.763 49.862", "Si 5.273 3.320 43.318", "Si 0.854 0.900 42.207", "Si 5.178 2.858 48.457", "Si 0.302 4.100 38.575", "Si 4.535 1.782 51.199", "Si 6.879 2.539 40.665", "H 0.487 5.499 53.637", "H 5.272 0.819 52.019", "H 4.815 5.151 53.525", "H 0.978 2.011 52.295", "O 3.849 2.551 43.381", "O 1.325 2.146 43.108", "O 6.036 3.032 44.728", "O 1.849 4.416 38.824", "O 2.557 5.582 46.606", "O 3.882 6.501 48.743", "O 3.007 1.284 50.965", "O 4.755 5.722 51.084", "O 6.176 2.803 42.092", "O 2.504 0.290 47.296", "O 5.855 1.844 39.630", "O 2.329 2.160 45.544", "O 5.380 4.380 48.894", "O 4.597 7.319 42.179", "O 0.367 5.742 51.118", "O 0.260 1.508 40.841", "O 7.404 3.920 40.001", "O 7.552 0.121 43.010", "O 7.289 0.845 45.562", "O 0.726 6.501 44.964", "O 0.561 0.410 50.374", "O 3.892 2.276 37.886", "O 5.930 6.730 44.507", "O 3.322 6.622 44.335", "O 2.057 4.368 44.255", "O 1.745 7.447 52.578", "O 3.289 6.204 40.185", "O 1.200 6.335 48.694", "O 6.322 2.523 47.353", "O 2.573 4.925 52.368", "O 7.542 5.377 37.798", "O 0.031 0.067 37.059", "O 2.003 7.670 41.910", "O 5.282 1.914 49.764", "O 6.485 6.703 49.354", "O 0.110 2.722 37.735", "O 4.013 3.675 40.016", "O 3.507 1.010 40.217", "O 4.687 1.076 45.939", "O 4.097 5.304 37.863", "O 3.887 7.760 36.923", "O 4.933 4.870 43.086", "O 4.521 3.218 51.947", "O 3.714 2.624 47.778"], "doped": ["Si 3.986 1.449 36.450", "Si 3.989 6.176 36.494", "Si 0.035 1.622 36.477", "Si 7.861 6.357 36.462", "Si 5.930 1.870 35.201", "Ge 5.925 5.947 35.156", "Ge 2.010 1.868 35.212", "Si 1.997 5.870 35.291", "Ge 5.960 3.878 33.872", "Si 5.881 0.010 33.735", "Ge 2.026 7.762 33.767", "Si 1.966 3.905 33.935", "Ge 3.917 3.882 32.503", "Si 3.974 0.005 32.375", "Ge 7.854 7.777 32.391", "Si 0.080 3.919 32.488", "Si 3.962 1.949 31.053", "Ge 3.933 5.860 31.053", "Ge 7.872 1.975 31.065", "Si 0.058 5.803 31.046", "Si 5.897 1.931 29.688", "Ge 5.940 5.862 29.671", "Ge 2.013 1.982 29.660", "Si 1.975 5.826 29.665", "Ge 5.939 3.870 28.269", "Si 5.893 -0.001 28.306", "Ge 2.015 7.803 28.292", "Si 1.968 3.926 28.261", "Ge 3.931 3.879 26.881", "Si 3.977 0.001 26.903", "Ge 7.850 7.807 26.905", "Si 0.048 3.925 26.879", "Si 3.970 1.916 25.504", "Ge 3.930 5.893 25.507", "Ge 7.851 1.959 25.504", "Si 0.043 5.852 25.505", "Si 5.889 1.922 24.116", "Ge 5.932 5.895 24.115", "Ge 2.009 1.963 24.117", "Si 1.966 5.852 24.120", "Ge 5.929 3.886 22.729", "Si 5.886 0.005 22.723", "Ge 2.005 7.808 22.724", "Si 1.963 3.929 22.732", "Ge 3.921 3.889 21.341", "Si 3.964 0.006 21.336", "Ge 7.846 7.813 21.337", "Si 0.041 3.931 21.341", "Si 3.960 1.930 19.951", "Ge 3.919 5.893 19.950", "Ge 7.844 1.972 19.950", "Si 0.037 5.852 19.951", "Si 5.881 1.932 18.563", "Ge 5.924 5.896 18.560", "Ge 2.000 1.974 18.560", "Si 1.957 5.855 18.562", "Ge 5.920 3.892 17.171", "Si 5.877 0.012 17.174", "Ge 1.996 7.816 17.172", "Si 1.954 3.935 17.172", "Ge 3.913 3.896 15.785", "Si 3.956 0.013 15.783", "Ge 7.837 7.820 15.786", "Si 0.032 3.936 15.782", "Si 3.950 1.937 14.396", "Ge 3.913 5.900 14.395", "Ge 7.836 1.975 14.395", "Si 0.026 5.861 14.396", "Si 5.872 1.939 13.011", "Ge 5.915 5.901 13.002", "Ge 1.991 1.977 13.002", "Si 1.948 5.863 13.011", "Ge 5.920 3.894 11.616", "Si 5.861 0.021 11.623", "Ge 1.997 7.817 11.615", "Si 1.937 3.945 11.623", "Ge 3.901 3.901 10.250", "Si 3.951 0.019 10.217", "Ge 7.825 7.825 10.250", "Si 0.027 3.943 10.217", "Si 3.924 1.962 8.850", "Ge 3.924 5.886 8.850", "Ge 0.000 1.962 8.850", "Si 0.000 5.886 8.850", "Si 5.886 1.962 7.463", "Ge 5.886 5.886 7.463", "Ge 1.962 1.962 7.463", "Si 1.962 5.886 7.463", "H 5.886 0.808 6.528", "H 5.886 3.116 6.528", "H 5.886 4.697 6.500", "H 5.886 7.075 6.500", "H 1.962 3.151 6.500", "H 1.962 0.773 6.500", "H 1.962 7.040 6.528", "H 1.962 4.732 6.528", "Si 3.319 4.899 39.242", "Si 2.537 6.625 47.849", "Si 4.691 6.400 43.528", "Si 1.276 5.886 52.466", "Si 2.385 2.814 44.067", "Si 6.084 1.888 45.871", "Si 5.120 5.836 49.514", "Si 1.563 0.877 51.573", "Si 4.183 4.765 52.261", "Si 7.346 7.454 44.531", "Si 4.256 2.167 39.428", "Si 2.139 5.761 45.049", "Si 3.358 7.507 41.130", "Si 3.280 1.524 46.646", "Si 0.168 6.763 49.863", "Si 5.255 3.319 43.298", "Si 0.826 0.900 42.211", "Si 5.162 2.860 48.451", "Si 0.298 4.103 38.544", "Si 4.535 1.782 51.199", "Si 6.853 2.528 40.640", "H 0.487 5.499 53.637", "H 5.272 0.819 52.019", "H 4.815 5.151 53.525", "H 0.978 2.011 52.295", "O 3.826 2.559 43.370", "O 1.297 2.153 43.101", "O 6.021 3.029 44.708", "O 1.844 4.403 38.871", "O 2.548 5.576 46.609", "O 3.877 6.510 48.743", "O 3.007 1.284 50.965", "O 4.755 5.722 51.084", "O 6.152 2.796 42.071", "O 2.492 0.286 47.286", "O 5.823 1.755 39.644", "O 2.312 2.159 45.536", "O 5.361 4.382 48.888", "O 4.583 7.336 42.197", "O 0.367 5.742 51.118", "O 0.224 1.480 40.835", "O 7.360 3.904 39.971", "O 7.524 0.120 43.016", "O 7.273 0.849 45.563", "O 0.715 6.508 44.972", "O 0.558 0.410 50.376", "O 3.891 2.279 37.886", "O 5.918 6.719 44.520", "O 3.310 6.615 44.340", "O 2.032 4.370 44.255", "O 1.745 7.447 52.578", "O 3.307 6.175 40.238", "O 1.195 6.335 48.694", "O 6.302 2.533 47.341", "O 2.573 4.925 52.368", "O 7.557 5.453 37.863", "O -0.033 0.064 37.144", "O 1.972 7.664 41.929", "O 5.275 1.917 49.760", "O 6.482 6.701 49.354", "O 0.097 2.728 37.730", "O 4.020 3.654 40.043", "O 3.487 0.985 40.220", "O 4.670 1.080 45.928", "O 4.167 5.341 37.943", "O 4.084 7.744 37.078", "O 4.925 4.873 43.074", "O 4.521 3.218 51.947", "O 3.697 2.620 47.775", "Na 6.059 7.310 38.617"]}, "notes_on_the_results": {"warnings": ["In r²SCAN a site at the interface is only 0.06 eV over the interface's lowest and gives a shift of −2.45 eV, so the shift hangs on which is taken.", "In r²SCAN a site at the interface is only 0.10 eV over the interface's lowest and gives a shift of −2.31 eV, so the shift hangs on which is taken.", "The doped cell has a partly filled band. So its step includes the band bending in Si₀.₅Ge₀.₅ by any carriers that balance the dopant's charge, and isn't a change in the band offset.", "In r²SCAN the segregation energy from Si₀.₅Ge₀.₅ changes by −0.23 eV at the lower density, so the main value isn't a lone dopant's."]}, "run_times": ["r²SCAN relaxation in our DFT code, 24 runs (165 to 330 atoms): 161 to 1,183 s each on 16 vCPUs (AMD EPYC, Intel Xeon).", "search of the dopant's sites with the learned potential PET-MAD (165 atoms): 952 s on 16 vCPUs (AMD EPYC).", "run in our DFT code that needed a larger machine, 21 runs (165 to 166 atoms): 408 to 2,632 s each on 16 vCPUs (AMD EPYC, Intel Xeon).", "r²SCAN relaxation in our DFT code, 23 runs (165 to 331 atoms): 230 to 1,557 s each on 32 vCPUs (AMD EPYC).", "r²SCAN single point in our DFT code, 18 runs (2 to 166 atoms): 7 to 426 s each on 16 vCPUs (AMD EPYC, Intel Xeon).", "HSE06 single point in our DFT code, 4 runs (165 to 166 atoms): 211 to 298 s each on 32 vCPUs (AMD EPYC).", "HSE06 single point in our DFT code, 4 runs (165 to 166 atoms): 138 to 214 s each on 16 vCPUs (AMD EPYC).", "r²SCAN single point in our DFT code, 3 runs (330 to 331 atoms): 165 to 383 s each on 32 vCPUs (AMD EPYC).", "r²SCAN band edges of a bulk crystal in our DFT code, 2 runs (8 atoms): 5 to 12 s each on 16 vCPUs (AMD EPYC).", "HSE06 band edges of a bulk crystal in our DFT code (8 atoms): 25 s on 16 vCPUs (AMD EPYC)."]}